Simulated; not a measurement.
{"formula": "Ag2BiAsS4", "space_group": "Imma", "property": "band gap under pressure", "method": {"name": "r²SCAN, from cells of slightly less and more volume with the shape and atoms relaxed, at 0 K", "program": "dft", "known_error": "In our tests of r²SCAN on nine mostly stiff crystals without moments, the gap's dE/d ln V was on average 1.0 eV from the measured one and its dE/dP 7 meV per GPa, though a soft crystal's error per GPa can be many times that."}, "notes": ["The slopes leave out spin–orbit coupling, which can change them.", "The remaining notes are on the crystal's structure and ground state.", "r²SCAN puts Cu's and Ag's filled d levels too high, so such a compound's gap is typically 0.6 to 1.1 eV too narrow, and can close."], "caution": "Some of these results are doubtful; see the notes after them.", "values": {"gap_slope_with_pressure_meV_per_GPa": -31.9, "gap_slope_with_log_volume_eV": 2.34, "least_direct_gap_slope_with_log_volume_eV": 0.49, "hydrostatic_bulk_modulus_GPa": 73.3}, "structure": {"cell": {"a": 7.645, "b": 7.909, "c": 10.963}, "sites": [["Ag", "4a", 0, 0, 0], ["Ag", "4c", 0.25, 0.25, 0.25], ["Bi", "4b", 0, 0, 0.5], ["As", "4d", 0.25, 0.25, 0.75], ["S", "8h", 0, 0.0174, 0.7546], ["S", "8i", 0.2416, 0.25, 0.9922]], "relaxed_in": "r²SCAN", "starting_structure": "a calculated one from the Alexandria database"}, "ground_state": {"method": "r²SCAN", "program": "dft", "energy_above_hull_meV_per_atom": 91, "band_gap_eV": 0.2, "band_gap_with_spin_orbit_eV": 0.18, "magnetic_order": "none"}, "notes_on_the_results": {"notes": ["With 1% less and more volume (steps of 0.01 in ln V), and the shape and atoms relaxed, the pressure changes by +0.75 and −0.72 GPa, which is a bulk modulus of 73.3 GPa. Each 1% of volume changes a by 0.34%, b by 0.34% and c by 0.31%.", "The r²SCAN gap changes by −24 meV when squeezed and by +23 meV when stretched, so dE/d ln V is 2.34 eV and dE/dP is −31.9 meV per GPa.", "The least direct gap changes by −5 meV when squeezed and by +5 meV when stretched, so its dE/d ln V is 0.49 eV and its dE/dP is −6.7 meV per GPa.", "A slope of under 1 eV in the volume is within the method's error, so even its sign is unsure."]}, "run_times": {"this_property": ["r²SCAN relaxation in a fixed cell, 6 runs (16 atoms, 5×5×5 k-mesh): from 6 s (1 step) to 22 s (4 steps) on 16 vCPUs, summing to 79 s.", "r²SCAN single point with band energies, 3 runs (16 atoms, 4×4×4 k-mesh, bands at 95 k-points): 7 to 11 s each on 16 vCPUs (AMD EPYC), summing to 26 s.", "Together these used 28 vCPU-minutes."]}}